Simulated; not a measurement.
{"formula": "Ra2ReF8", "space_group": "C2/m", "property": "relaxed structure and formation energy", "method": {"name": "r²SCAN", "program": "dft", "known_error": "On oxides and halides in our tests, it missed measured formation enthalpies by 0.07 eV per atom and volumes by 1% on average."}, "notes": ["A learned potential took the relaxation's first steps, and DFT finished it. No distortion of lower symmetry was looked for, except any that an order of spins or orbitals brings, so the crystal may be unstable against one.", "The values with spin–orbit coupling rest on a further run, with no atom moved and the spins started along c. All the others leave it out.", "The hull is built from a list of measured and predicted phases of these elements, in the same method. Most of those were relaxed by a learned potential and then loosely by DFT, which in a few left the potential's cell as it was.", "In our tests the cohesive energies of 22 transition metals missed by 0.4 eV per atom on average, and a compound carries its elements' errors in proportion.", "A label such as F1 counts that element's sites, in the structure's order.", "The formation energy is relative to bcc Ra, hcp Re and F₂ molecules.", "Our list of phases has no other structure of this formula, so none was compared.", "Nearly all the compounds of Ra from which the hull is built are copies of like elements' compounds, so a missing competing phase is likelier than usual.", "Radium has no stable isotope, so this crystal is radioactive.", "With spin–orbit coupling a gap in r²SCAN is usually too narrow, so it needn't be nearer the real one than the gap without.", "The magnetic orders were compared without spin–orbit coupling, which is strong on Re, and can change which is lowest.", "r²SCAN can choose the wrong magnetic order, or give one to a crystal that really has none."], "caution": "Some of these results are doubtful; see the notes after them.", "values": {"formation_energy_eV_per_atom": -3.312, "energy_above_hull_meV_per_atom": 53, "cohesive_energy_eV_per_atom": 4.9, "band_gap_eV": 2.53, "gap_is_direct": false, "least_direct_gap_eV": 3.81, "density_g_per_cm3": 6.09, "volume_Å3_per_atom": 19.59, "magnetic_order": "ferromagnetic", "kind_of_order_is_decided_in_this_method": false, "net_moment_μB_per_formula_unit": 3.0, "formation_energy_with_spin_orbit_eV_per_atom": -3.305, "band_gap_with_spin_orbit_eV": 2.24, "dimensions_of_bonding": 3, "is_polar": false, "nearest_neighbours_Å": {"Re–F": 1.94, "Ra–F": 2.64}, "neighbours": {"Ra": "8 F at 2.64 to 2.94 Å [distorted RaF₈ triangular dodecahedron]", "Re": "6 F (2 at 1.94 and 4 at 1.98 Å) [ReF₆ octahedron, angles 87 to 93°]", "F1": "1 Re at 1.94 Å and 1 Ra at 2.75 Å", "F2": "3 Ra (1 at 2.64, 1 at 2.65 and 1 at 2.67 Å)", "F3": "1 Re at 1.98 Å and 2 Ra at 2.81 and 2.94 Å"}, "lowest_mixture_of_other_formulas": [{"formula": "RaReF6", "space_group": "R-3m", "share_of_atoms": 0.727, "formation_energy_eV_per_atom": -3.1, "structure_is_by_analogy": true}, {"formula": "RaF2", "space_group": "Fm-3m", "share_of_atoms": 0.273, "formation_energy_eV_per_atom": -4.072}], "energy_above_that_mixture_meV_per_atom": 53}, "structure": {"cell": {"a": 11.026, "b": 8.179, "c": 5.057, "beta": 109.12}, "sites": [["Ra", "4i", 0.3344, 0, 0.6408], ["Re", "2a", 0, 0, 0], ["F", "4i", 0.1106, 0, 0.7694], ["F", "4i", 0.4124, 0, 0.1945], ["F", "8j", 0.1156, 0.1663, 0.2363]], "relaxed_in": "r²SCAN", "before_relaxation": {"source": "a guess, made by putting other elements into another crystal's structure, with its cell estimated from like compounds, by learned potentials and a fit to DFT's volumes", "space_group": "C2/m", "cell": {"a": 11.072, "b": 8.14, "c": 4.888, "beta": 112.63}, "sites": [["Ra", "4i", 0.3241, 0, 0.6054], ["Re", "2a", 0, 0, 0], ["F", "4i", 0.1466, 0, 0.8797], ["F", "4i", 0.4164, 0, 0.1839], ["F", "8j", 0.1003, 0.1799, 0.2812]]}}, "notes_on_the_results": {"notes": ["Another state ties with parallel spins, which are shown by convention.", "The lowest orders that were compared lie within 1 meV per magnetic atom of each other, so in this method the crystal would order only below about 10 K, if at all, unless other pairs of spins couple more strongly.", "The crystal's relaxation moved far from the starting structure.", "Through its 8 F, Ra shares edges with 4 Ra and 1 Re, and corners with 2 Ra and 3 Re. Through its 6 F, Re shares edges with 2 Ra, and corners with 6 Ra.", "The magnetic order is undecided, since the lowest states are too close to rank with confidence.", "The band gap runs from the top of the valence bands at the zone-boundary point k = (1, 0, 0) in the majority spin to the bottom of the conduction bands at the zone-boundary point k = (1, 0, 0) in the other. The least direct gap within one spin lies at Γ. Here k is in the reciprocal axes of the conventional cell.", "Without a U, the gap in r²SCAN of a compound with moments on an open d shell can be several times too narrow."]}, "run_times": {"relaxation_and_ground_state": ["The learned potential PET-MAD, first guess at the structure, which DFT may not use (11 atoms): 10 s on 4 vCPUs (Intel Xeon).", "r²SCAN single point, 8 runs: from 19 s (11 atoms, 45 k-points, light settings) to 48 s (22 atoms, 24 k-points, spin-polarised, light settings) on 4 vCPUs (Intel Xeon), summing to 4.7 min.", "r²SCAN single point, 7 runs (spin-polarised): from 6 s (22 atoms, 24 k-points, light settings) to 62 s (22 atoms, 112 k-points) on 16 vCPUs, summing to 3.0 min.", "r²SCAN relaxation, 2 runs (11 atoms, 45 k-points, spin-polarised): 11 s (2 steps) and 69 s (10 steps) on 16 vCPUs.", "r²SCAN single point with band energies, 2 runs (11 atoms, 224 k-points, spin-polarised): 17 s (bands at 78 k-points) and 32 s (bands at 17 k-points) on 16 vCPUs.", "r²SCAN single point with band energies (11 atoms, 32 k-points, bands at 14 k-points, spin-polarised): 25 s on 4 vCPUs (Intel Xeon).", "r²SCAN+SOC single point with band energies, 2 runs (11 atoms, 32 k-points): 63 s (bands at 14 k-points) and 1.8 min (with a search for the band edges over many further k-points) on 16 vCPUs.", "Together these used 2.5 vCPU-hours."]}}